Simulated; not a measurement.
{"formula": "Pb3ZrTi2O9", "space_group": "Pmm2", "property": "point defect", "of": {"defect": "Ti vacancy"}, "method": {"name": "r²SCAN supercell at one k-point, searched from several starting structures in PBEsol, corrected for its size, and set against HSE06's band edges", "program": "VASP 6.6.1, with our DFT code for the band edges and the permittivity, and pydefect 0.10.1 for the correction"}, "notes": ["Charges from +2 to −4 were calculated, in a supercell of 90 atoms whose images lie 9.6 Å apart. There, at one mean-value k-point, away from Γ, VASP relaxed 52 defect structures with PBEsol, and then, with r²SCAN, the best at each charge that the defect held. A relaxation stops, often at its first step in the second functional, once it is predicted to gain under 4 meV more in the first or 8 meV in the second, and that gain is counted. One that runs out of steps may have up to 50 meV left. The size correction (after Kumagai and Oba) uses a static permittivity of 18 to 131 by axis.", "Each charge's spin was chosen at a k-point that splits degenerate levels, and in PBEsol unless another came close there, so a higher one may be the true one. Only the nearest neighbours are listed, so longer bonds may be left out. In such a compound of Pb and Ti, HSE06's gap may be too wide as well as too narrow, and the levels' depths err with it. The edges' error also passes into the formation energies of charged states, and of those with a shallow or localised carrier.", "The remaining notes are on the crystal's structure and ground state.", "The gap in r²SCAN is typically 20 to 30% too narrow, by our tests."], "caution": "Some of these results are doubtful; see the notes after them.", "structure": {"cell": {"a": 3.965, "b": 11.792, "c": 4.367}, "sites": [["Pb", "1a", 0, 0, 0], ["Pb", "2g", 0, 0.3251, 0.0011], ["Zr", "1d", 0.5, 0.5, 0.5586], ["Ti", "2h", 0.5, 0.1622, 0.5511], ["O", "1b", 0, 0.5, 0.6613], ["O", "1c", 0.5, 0, 0.6529], ["O", "1d", 0.5, 0.5, 0.1114], ["O", "2g", 0, 0.1625, 0.6438], ["O", "2h", 0.5, 0.163, 0.1517], ["O", "2h", 0.5, 0.3231, 0.6486]], "relaxed_in": "r²SCAN", "starting_structure": "a calculated one from the Materials Project"}, "values": {"host_band_gap_eV": 3.39, "stable_charges": null, "transition_levels": [{"charges": "+1/0", "above_valence_band_eV": null, "below_conduction_band_eV": null}, {"charges": "0/-4", "above_valence_band_eV": 0.61, "below_conduction_band_eV": 2.77}], "formation_energy_with_fermi_level_at_valence_band_top_eV": {"+1": 4.3, "0": 4.4, "-1": 5.16, "-2": 6.01, "-4": 6.86}, "formation_energy_with_fermi_level_in_mid_gap_eV": 0.08, "growth_for_these_energies": {"favours_the_defect": "most", "chemical_potentials_from_elements_at_0_K_eV": {"Ti": -8.03}, "in_equilibrium_with": ["the phases into which the crystal would decompose, in its place", "O₂ gas at 1000 K and 1 bar", "solid PbO from the Materials Project", "solid PbTiO₃ from the Materials Project"]}, "opposite_growth": {"chemical_potentials_from_elements_at_0_K_eV": {"Ti": -5.23}, "in_equilibrium_with": ["the phases into which the crystal would decompose, in its place", "elemental Pb", "solid PbO from the Materials Project", "solid PbTiO₃ from the Materials Project"], "adds_to_formation_energy_eV": 2.79}, "unpaired_electrons": {"+1": 1, "0": 2, "-4": 0}, "capture_of_a_carrier": {"charge_before": 0, "captures": "electron", "zero_phonon_line_eV": 2.63, "relaxation_energy_eV": null, "mean_phonon_energy_meV": null, "huang_rhys_factor": null, "classical_barrier_to_nonradiative_capture_eV": null, "emission_peak_if_radiative_eV": null, "emission_width_at_300_K_eV": null}}, "ground_state": {"method": "r²SCAN", "program": "our DFT code", "energy_above_hull_meV_per_atom": 23, "magnetic_order": "none"}, "notes_on_the_results": {"notes": ["Aligned by the mean electrostatic potential, HSE06's valence-band top lies 0.39 eV below r²SCAN's, and its conduction-band bottom 0.54 eV above r²SCAN's, whose gap is 2.46 eV with the supercell's settings. These values leave out spin–orbit coupling, which narrows the ground state's gap by 0.02 eV. Unless it is said below, a deep level stays put while those edges move, so its depth changes by that edge's shift.", "The level (0/−4) takes more than one electron at once (negative U), and there the charge −1 lies 0.14 eV higher, −2 lies 0.38 eV higher and −3 lies 0.44 eV higher with its hole self-trapped (and its self-interaction taken out).", "At a charge of −4, one Pb atom nearby moves 1.1 Å towards the site, and then has 3 O at 2.21 to 2.41 Å. At a charge of 0, with two unpaired electrons and 87% of the atoms' spin on two O, one O atom nearby moves 1.2 Å, and then has 1 O at 1.24 Å. At a charge of +1, with one unpaired electron and 73% of the atoms' spin on two O, one O atom nearby moves 1.7 Å, into the empty site, and then has 2 O at 1.31 to 1.41 Å.", "At a charge of −2 it or the atoms near it can rearrange, but the best such structure that was found misses being stable by 0.38 eV where it comes nearest: one O atom nearby moves 2.6 Å, into the empty site, and then has 1 O at 1.47 Å.", "These energies put the crystal 23 meV per atom above its competing phases of other formulas, which is within the functional's error, so it is taken as level with them, which narrows the chemical potentials' range or fixes them.", "At a charge of 0 the defect can capture an electron from the conduction-band bottom, which frees 2.63 eV. The energy that the atoms then give to phonons is too sensitive to the small forces that were left on the initial structure, so it isn't given, and nor is what follows from it. Any error in HSE06's gap passes into these energies. This capture is at the level (0/−1), 0.75 eV above the valence-band top and 2.63 eV below the conduction-band bottom. That isn't among the levels above, since the state at a charge of −1 misses being stable by 0.14 eV where it comes nearest. In that state, with one unpaired electron and 86% of the atoms' spin on two O, one O atom nearby moves 1.5 Å, and then has 1 O at 1.34 Å. The electron is taken from its band's edge, though by this method it first traps itself in this crystal, by 0.26 eV, which would lower the zero-phonon line by as much.", "At a charge of +2 at least one starting structure didn't settle, or rearranged the whole cell, and is left out. At a charge of −2 or above, the vacancy's holes can bond the anions around it in many ways. So further starting structures brought those anions together, or moved one towards the empty site. The most promising new structures, if any, were also relaxed in r²SCAN, and count where it finds them clearly lower. A still lower one isn't ruled out.", "These further numbers aren't settled. A state at a charge of +2 isn't counted, since this method can't put a further, loosely held hole on the same footing as the trapped first one. If it is counted, then by r²SCAN's own states, at +2, +1, 0, −1, −2 and −4, without the trapped one, (+2/0) lies 0.27 eV above the valence-band top. With the Fermi level at (+1/0), the uncounted state at a charge of +2 lies 0.35 eV below the two that cross there. That leaves the list of stable charges and the level (+1/0) unsettled.", "These numbers aren't settled, and are only for information. The charges that came out stable are +1, 0 and −4. Counted from the valence-band top, the runs put the level (+1/0) at 0.10 eV.", "With the Fermi level at the valence-band top, the formation energy is 6.69 eV at a charge of −3. By these runs that charge is never stable.", "O₂ is taken as no richer than at 1000 K and 1 bar, and all else is at 0 K. With the Fermi level less than 1.67 eV below the conduction-band bottom its energy is below zero, so it would form until it had pushed the Fermi level back.", "Another form of this crystal is 2 meV per atom lower, so this one may be unstable to a distortion that this supercell can't hold."], "on_the_method": {"known_error": "This sort of defect wasn't checked systematically, but donors' levels deeper than 0.1 eV were 0.4 eV from measured ones on average, and anion vacancies' 0.6 eV; formation energies were 0.5 eV off for Schottky and Frenkel pairs, nearly all in halides, and a like calculation of neutral oxygen vacancies was 0.8 eV off."}}, "run_times": {"this_property": ["Our DFT code, r²SCAN single point (15 atoms, 50 k-points): 11 s on 4 vCPUs (AMD EPYC).", "Our DFT code, HSE06 single point with band energies (15 atoms, 50 k-points, bands at 5 k-points): 1.9 min on 16 vCPUs (AMD EPYC).", "Our DFT code, r²SCAN single point with band energies (15 atoms, 96 k-points, bands at 4 k-points): 15 s on 4 vCPUs (AMD EPYC).", "Our DFT code, r²SCAN DFPT Γ-point phonons, permittivity and Born charges with their ground state (15 atoms, 72 k-points, further k-points of its own for the field's response): 53 s on 16 vCPUs (AMD EPYC).", "Our DFT code, r²SCAN DFPT Γ-point phonons with their ground state (15 atoms, 288 k-points): 2.2 min on 16 vCPUs (AMD EPYC).", "pydefect, finite-size charge corrections, 51 runs: 2 to 20 s each on 4 vCPUs, summing to 3.1 min.", "Its runs, timed or not, include those on the perfect crystal, and any on an element, but not those behind its hull of competing phases."]}}